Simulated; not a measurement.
{"formula": "Ag2HgSiTe2Se2", "space_group": "Fmm2", "property": "surface energy and band edges", "of": {"face": "(1 1 1)", "terminations": ["half a plane of Hg, with Se at 0.81 Å beneath it as cut", "half a plane of Hg, with Te at 0.91 Å beneath it as cut"]}, "method": {"name": "r²SCAN+rVV10 on a slab", "program": "dft"}, "notes": ["The cut leaves half of one plane on each side, and a face that ends in a whole plane can have very different values.", "The cut breaks 2.4 Ag–Se (2.61 Å), 2.4 Ag–Te (2.76 Å), 2.4 Hg–Se (2.85 Å) and 2.4 Hg–Te (2.78 Å) bonds per nm², for the two new faces together.", "The slab's two sides differ, so its energy and stress are their means, and any pair of numbers is in the order of the terminations.", "The slab is bare and stoichiometric. A learned potential (PET-OMat) chose its cut and starting positions, from which r²SCAN+rVV10 relaxed it, with its middle held.", "The values leave out spin–orbit coupling.", "The remaining notes are on the crystal's structure and ground state.", "r²SCAN+rVV10 puts Cu's and Ag's filled d levels too high, so such a compound's gap is typically 0.6 to 1.1 eV too narrow, and can close."], "caution": "Some of these results are doubtful; see the notes after them.", "values": {"mean_surface_energy_J_per_m2": null, "ionisation_energy_eV": null, "electron_affinity_eV": null}, "structure": {"cell": {"a": 8.542, "b": 8.739, "c": 12.099}, "sites": [["Ag", "8b", 0.25, 0.25, 0], ["Hg", "4a", 0, 0, 0.2464], ["Si", "4a", 0, 0, 0.7229], ["Te", "8c", 0, 0.2215, 0.8571], ["Se", "8d", 0.2218, 0, 0.617]], "relaxed_in": "r²SCAN+rVV10", "starting_structure": "a calculated one from the Open Quantum Materials Database", "slab": {"atoms": 48, "thickness_A": 16.4, "surface_cell": {"a": 7.41, "b": 11.46, "gamma": 102.5}}}, "ground_state": {"method": "r²SCAN+rVV10", "program": "dft", "energy_above_hull_meV_per_atom": 77, "magnetic_order": "none"}, "notes_on_the_results": {"notes": ["More than 3.5 Å below the face, neighbouring atoms move 0.6 Å against each other as the slab relaxes, so it may no longer be a piece of this crystal. So its figures are unreliable, and none is given as a value."], "on_the_method": {"known_error": "None applies, since it gives no value."}}, "run_times": {"this_property": ["The learned potential PET-OMat, first guess at the structure, which DFT may not use (8 atoms): 10 s on 4 vCPUs (AMD EPYC).", "The learned potential PET-OMat, screening and relaxations of candidate slabs, 4 runs (at most 128 atoms): from 74 s (1 face) to 5.7 min (13 faces) on 16 vCPUs, summing to 10 min.", "r²SCAN+rVV10 single point, 25 runs: from 22 s (16 atoms, 90 k-points) to 6.5 min (96 atoms, 25 k-points, cell with vacuum) on 16 vCPUs (AMD EPYC), summing to 45 min.", "r²SCAN+rVV10 single point, 5 runs: from 30 s (8 atoms, 150 k-points) to 72 s (16 atoms, 80 k-points) on 4 vCPUs (AMD EPYC), summing to 3.8 min.", "r²SCAN+rVV10 relaxation in a fixed cell, 5 runs (cell with vacuum): from 39 s (24 atoms, 9 k-points, 7 steps) to 2.2 min (48 atoms, 8 k-points, 7 steps) on 16 vCPUs (AMD EPYC), summing to 6.7 min.", "r²SCAN+rVV10 single point with band energies, 2 runs (cell with vacuum): 82 s (40 atoms, 16 k-points, bands at 16 k-points) and 2.5 min (48 atoms, 15 k-points, bands at 17 k-points) on 16 vCPUs (AMD EPYC).", "r²SCAN+rVV10 single point with band energies (8 atoms, 75 k-points, bands at 1 k-point): 14 s on 4 vCPUs (AMD EPYC).", "HSE06 single point with band energies, 2 runs (8 atoms, 75 k-points): 40 s (bands at 4 k-points) and 41 s (bands at 3 k-points) on 16 vCPUs (AMD EPYC).", "HSE06 single point (8 atoms, 75 k-points): 89 s on 16 vCPUs (AMD EPYC).", "HSE06 single point (24 atoms, 6 k-points, cell with vacuum): 91 s on 16 vCPUs (AMD EPYC).", "Together these used 19 vCPU-hours.", "These runs were for 6 cuts of its faces together."]}}